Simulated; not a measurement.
{"formula": "TiVS3", "space_group": "R-3", "property": "electric field gradients and quadrupole couplings", "method": {"name": "r²SCAN", "program": "dft", "known_error": "In our tests on 74 crystals, none a known magnet or with a U, 83 quadrupole couplings lay typically 10% from the measured ones, but small ones can be far off, and in four salts with nearly degenerate d orbitals Fe's Mössbauer splittings were mostly 1.6 to 3 times too large."}, "notes": ["The gradients are for atoms at rest. Vzz is the tensor's principal value of largest size. A coupling is the size of eQVzz/h, for the isotope's tabulated quadrupole moment Q (Stone, IAEA, INDC(NDS)-0833, 2021).", "The gradients are those of the magnetic state, whose order, uneven filling of the orbitals or slight distortion can give a site a gradient or an asymmetry that the structure's symmetry forbids. Where it makes a site's atoms differ, the largest is given. An NQR line leaves out the hyperfine field of that order, which would split it.", "The remaining notes are on the crystal's structure and ground state.", "r²SCAN can choose the wrong magnetic order, or give one to a crystal that really has none."], "caution": "The crystal's structure or ground state is in some doubt; see the notes after the results.", "values": {"sites": {"Ti": {"Vzz_1e21_V_per_m2": -2.55, "asymmetry": 0.0, "isotope": "49Ti", "quadrupole_coupling_size_MHz": 15.2, "highest_NQR_line_MHz": 3.26}, "V": {"Vzz_1e21_V_per_m2": 0.52, "asymmetry": 0.01, "Vzz_axis": "along c", "isotope": "51V", "quadrupole_coupling_size_MHz": 0.649, "highest_NQR_line_MHz": 0.139}, "S": {"Vzz_1e21_V_per_m2": -3.14, "asymmetry": 0.21, "isotope": "33S", "quadrupole_coupling_size_MHz": 5.27, "highest_NQR_line_MHz": 2.65}}}, "structure": {"cell": {"a": 6.048, "c": 16.766}, "sites": [["Ti", "6c", 0, 0, 0.1651], ["V", "6c", 0, 0, 0.3384], ["S", "18f", 0.0039, 0.327, 0.7503]], "relaxed_in": "r²SCAN", "starting_structure": "a calculated one from the Alexandria database"}, "ground_state": {"method": "r²SCAN", "program": "dft", "energy_above_hull_meV_per_atom": 39, "magnetic_order": "antiferromagnetic"}, "notes_on_the_results": {"notes": ["By Löwdin's projections, V's d orbitals hold 3.75 electrons, and dxy + dx²−y² − (dxz + dyz)/2 − dz² is +0.06, with z along the axis of Vzz. These counts move charge from anions to cations, so they compare only between sites with like neighbours, and to about 0.03 electron. A positive imbalance makes Vzz more positive, but uneven p orbitals, which aren't counted, often outweigh it.", "The remaining notes are on the crystal's structure and ground state.", "The crystal's relaxation began in space group P-1 with 10 atoms in the primitive cell, and ended within 0.03 Å of the higher symmetry of space group R-3.", "Calculated moments can open a gap as narrow as this crystal's in one that is really a metal, as r²SCAN's do in TaSe₂, though a real gap may also be wider."]}, "run_times": {"this_property": ["r²SCAN single point with electric field gradients (20 atoms, 108 k-points, spin-polarised): 40 s on 16 vCPUs (AMD EPYC).", "r²SCAN single point (20 atoms, 108 k-points, spin-polarised): 63 s on 16 vCPUs (AMD EPYC).", "Together these used 27 vCPU-minutes."]}}